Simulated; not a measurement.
{"formula": "ZrNiP", "space_group": "P-6m2", "property": "orbital make-up of the electronic states", "method": {"name": "r²SCAN, with Löwdin's projections of the states", "program": "our DFT code", "known_error": "In our tests on 61 crystals, our DFT code and VASP agreed within 0.05 eV on a centre and 1 point on a share nine times in ten, but another choice of orbitals often changes a share by 10 to 60% of itself, and typically moves a centre by 0.1 eV, or by 0.3 for an early metal's d and 0.7 for a metal's p."}, "notes": ["Our DFT code projects the states on free atoms' orbitals, made orthogonal by Löwdin's method, and our own script averages over energy, so counts and shares are approximate.", "A shell's centre is the mean energy of the middle 80% of its filled states, over all its element's atoms, and its marks are the means around their 10% and 90% points. Its count includes its share of the bonds, so a formally empty shell has one too.", "Energies are from the Fermi level, and states are counted down to −12 eV, or −17 for Zr 4d and P 3p. A shell may have gaps between its marks, so its centre is a mean and needn't be a level. Weight in a distant band can pull a mark far out, and the centre too.", "Densities of states are of both spins, and are converged to about 5%, except beside narrow peaks and in dips. Those at the Fermi level are averaged over about 0.1 eV, so beside a steep edge they take in its tail.", "The rest of the states lies in shells that aren't named, such as most elements' outer s, or in no orbital, as between the atoms. Most metals' empty p shells aren't projected on, so their neighbours' counts and shares take in part of that weight."], "values": {"filled_shells": {"Zr 4d": {"electrons_per_atom": 3.2, "centre_eV": -2.74, "lower_mark_eV": -7.5, "upper_mark_eV": -0.4}, "Ni 3d": {"electrons_per_atom": 8.8, "centre_eV": -2.55, "lower_mark_eV": -4.7, "upper_mark_eV": -1.2}, "P 3p": {"electrons_per_atom": 3.9, "centre_eV": -4.68, "lower_mark_eV": -6.6, "upper_mark_eV": -1.5}}, "states_at_the_fermi_level_per_eV_per_atom": 0.6, "mean_states_per_eV_per_atom_in_ranges_from_the_fermi_level": {"−1.5 to 0 eV": 0.72, "−0.3 to 0 eV": 0.55, "0 to 0.3 eV": 0.52, "0 to 1.5 eV": 0.28}, "shares_at_the_fermi_level_percent": {"Zr 4d": 61, "Ni 3d": 27, "P 3p": 5, "the rest": 8}, "states_at_the_fermi_level_per_eV_per_atom_of_its_element": {"Zr 4d": 1.09, "Ni 3d": 0.47, "P 3p": 0.083}}, "structure": {"cell": {"a": 3.74, "c": 3.646}, "sites": [["Zr", "1a", 0, 0, 0], ["Ni", "1d", "1/3", "2/3", 0.5], ["P", "1f", "2/3", "1/3", 0.5]], "relaxed_in": "r²SCAN", "starting_structure": "a calculated one from the Alexandria database"}, "ground_state": {"method": "r²SCAN", "program": "our DFT code", "energy_above_hull_meV_per_atom": 0, "magnetic_order": "none"}, "notes_on_the_results": {"notes": ["Within 1.5 eV of the Fermi level the density of states, per eV and atom and averaged over about 0.1 eV, is highest (1.34) at −1.45 eV. Within 1.5 eV of the Fermi level it is lowest (0.061) at +1.05 eV."]}, "run_times": {"this_property": ["Our DFT code, r²SCAN single point with density of states (3 atoms, 1,210 k-points, 7,200-point k-mesh for the density of states): 21 s on 4 vCPUs (AMD EPYC)."]}}